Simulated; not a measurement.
{"material": "amorphous As₁₃Te₈₇", "nominal_atomic_percent": {"As": 13.0, "Te": 87.0}, "how_its_cells_were_made": "A learned potential (a NEP) cooled 6 melts of about 100 atoms (starting temperature 1200 K) at 0.7 to 2.1 K/ps, under 0.3 GPa, and another, PET-MAD, annealed them. VASP, in r²SCAN+rVV10 without spin, then relaxed each glass's atoms and volume at 0 K. The melts were cooled under a load, which was chosen to bring six trial glasses near their measured densities. So fast a quench leaves more disorder than a real glass has, and the composition may really crystallise or unmix.", "cell": "Number 4 of 6. One cell's values scatter about the glass's.", "atoms_in_the_cell": {"As": 12, "Te": 85}, "structure": {"method": "A learned potential's quench, last relaxed in r²SCAN+rVV10 by our DFT code.", "cubic_cell_side_angstrom": 15.056, "positions_angstrom": {"As": [[14.26, 8.52, 6.49], [12.88, 5.0, 7.92], [13.35, 13.25, 2.69], [3.7, 6.26, 14.37], [4.52, 11.36, 12.28], [14.58, 5.95, 11.4], [6.67, 10.19, 12.35], [0.99, 6.31, 2.57], [12.79, 11.25, 8.17], [4.17, 2.66, 4.42], [12.14, 1.09, 8.26], [12.67, 10.34, 5.85]], "Te": [[4.76, 0.44, 2.92], [10.33, 12.94, 7.11], [4.87, 10.49, 4.84], [7.33, 14.83, 9.9], [10.21, 13.89, 9.85], [7.27, 10.45, 9.75], [7.63, 11.38, 3.65], [14.91, 11.48, 3.94], [1.25, 1.88, 4.79], [8.17, 1.55, 7.92], [13.99, 8.97, 9.05], [5.06, 10.01, 0.57], [6.81, 3.72, 4.64], [5.11, 4.2, 10.43], [13.91, 1.48, 10.19], [1.58, 4.32, 11.34], [10.18, 13.91, 14.88], [6.61, 12.76, 12.88], [5.29, 12.7, 6.53], [8.18, 0.22, 1.05], [12.61, 8.63, 13.35], [9.58, 5.11, 5.37], [12.69, 12.43, 11.38], [6.66, 8.22, 6.26], [14.44, 14.06, 14.65], [0.32, 5.65, 8.46], [2.33, 14.54, 5.85], [6.69, 12.19, 1.03], [4.2, 12.05, 9.71], [4.2, 1.29, 7.11], [14.77, 12.88, 7.56], [14.71, 11.67, 13.22], [8.3, 2.02, 12.44], [10.3, 2.77, 9.11], [2.16, 12.63, 2.79], [9.44, 4.13, 13.9], [2.94, 14.53, 13.88], [3.38, 5.03, 6.2], [2.77, 8.22, 3.2], [10.56, 10.84, 12.58], [2.56, 11.31, 0.4], [10.08, 2.11, 2.43], [10.53, 0.44, 12.47], [4.67, 1.09, 10.54], [3.82, 4.18, 2.21], [8.46, 8.68, 3.25], [5.81, 4.1, 7.56], [1.97, 3.12, 7.82], [10.92, 12.31, 2.93], [9.88, 9.6, 10.16], [6.07, 5.54, 13.43], [11.82, 10.47, 1.02], [5.19, 6.06, 3.81], [10.36, 15.05, 5.11], [14.21, 6.26, 14.1], [0.92, 8.38, 14.64], [0.58, 5.05, 4.76], [0.67, 0.93, 13.07], [9.34, 9.11, 0.65], [12.56, 4.22, 11.43], [8.46, 6.48, 7.57], [6.9, 6.96, 0.63], [14.3, 3.05, 1.4], [13.91, 7.96, 2.65], [6.57, 14.42, 4.69], [8.43, 10.64, 6.69], [12.49, 6.53, 5.77], [2.2, 4.09, 14.0], [2.22, 10.12, 9.22], [3.54, 7.77, 8.5], [8.52, 4.6, 1.43], [2.8, 7.87, 12.53], [13.27, 2.81, 6.55], [12.01, 4.11, 3.67], [5.28, 7.12, 10.64], [13.02, 0.05, 4.55], [5.09, 1.06, 13.31], [10.62, 8.73, 6.67], [12.27, 1.22, 0.71], [0.13, 13.98, 10.07], [10.7, 6.22, 10.7], [11.77, 6.28, 1.92], [1.15, 1.16, 2.01], [10.26, 7.12, 13.28], [2.25, 9.33, 5.73]]}}, "density": {"method": "The volume that VASP's r²SCAN+rVV10 gave after the learned potential's quench.", "known_error": "It was about 4% under the measured density in 32 chalcogenide glasses and films.", "g_per_cm3": 5.71}, "thermal_conductivity": {"method": "Calculated by the harmonic theory of Allen and Feldman, in r²SCAN+rVV10 without spin, by our plane-wave PAW DFT code. That relaxed the cell's atoms again at its volume, to 0.003 eV/Å, and found its force constants by perturbation theory, at 300 eV and Γ. They were interpolated to 4×4×4 wavevectors. The long-ranged forces of the Born charges are left out in this cell, where the filled and empty levels at that k-point, which may be a defect's, lie within 0.5 eV, and the levels there are smeared by 0.05 eV. A mode's diffusivity sums its couplings to the others by the heat flux, and we gave that sum's delta function a Gaussian's standard deviation of 0.27 meV, which is four spacings of the lower half of the modes. The modes have Bose–Einstein statistics, and the structure is frozen at every temperature. Anharmonicity, the long free paths of sound waves, any electrons' heat and a film's interfaces are left out.", "known_error": "It usually reads low, and it failed its check on changes. For about 35 chalcogenide glasses and films at room temperature, it gave a median of about 0.75 of the measured value, and 0.6 to 1.15 for eight in ten. Most bulk selenides read about 0.7, as did Ge₂Sb₂Te₅, the best-measured film, while one laboratory's films and two Te-rich glasses mostly read high. It followed the changes among bulk Ge–Ga–Se glasses, but among like tellurides it did worse than assuming none. Other temperatures are unchecked, and many such glasses soften or crystallise below 600 K.", "at_300_k_w_per_m_k": 0.142, "along_x_y_and_z_at_300_k_w_per_m_k": [0.147, 0.148, 0.131], "by_temperature_w_per_m_k": {"100 K": 0.135, "150 K": 0.139, "200 K": 0.141, "250 K": 0.142, "300 K": 0.142, "400 K": 0.143, "500 K": 0.143, "600 K": 0.143}}, "notes_on_the_results": {"remarks": ["1 of the 6 melts showed Bragg peaks at first, and ended amorphous only when cooled again, faster."]}, "run_times": ["r²SCAN+rVV10 relaxation, perturbation theory and Allen–Feldman sums in our DFT code (97 atoms): 3,004 s on 16 vCPUs (AMD EPYC)."]}